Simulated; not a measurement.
{"property": "binding energies and charge levels of a defect pair", "host": "monoclinic ZrO₂", "formula": "ZrO2", "space_group": "P2_1/c", "defect": "C on a site of O next to Ga on a site of Zr", "symbol": "C_O–Ga_Zr", "method": "The defects' values and the gaps are calculated by DFT, and not measured. The main ones are the hybrid HSE06's, with PBE0's and r²SCAN's beside them where those were obtained. The program is the DFT code, a plane-wave PAW code, at 420 eV, with one mean-value k-point in each supercell. In every functional the cell is held at r²SCAN's lattice, and the host's sites and the distances between them are r²SCAN's. At each charge r²SCAN relaxed many starts in the small cell (sites, bonds made or broken, spins and random moves), and the best of those in the main cell. HSE06 then relaxed the best few at the charges that might be stable, with further starts where a carrier might settle on one atom. PBE0, whose gap is wider, relaxed HSE06's lowest states again. Charged cells have Kumagai and Oba's correction (Phys. Rev. B 89, 195205), by our own code, with the static permittivity. Band edges are the perfect crystal's in the same functional, a hybrid's from a coarse mesh plus r²SCAN's change to a fine one, and they aren't shifted to the measured gap. A hybrid's band edges have the atoms where its own relaxed perfect supercell has them. As a check of the size, r²SCAN's lowest structures were relaxed again in the large cell. There is no spin–orbit coupling, dispersion term or vibrational energy. Each run's spin is collinear and fixed. Open shells with no net spin were tried only on dangling bonds in a covalent crystal, or where some moments had turned over by themselves. Holes on separate anions were mostly tried only with parallel spins, so their net spin is undecided.", "known_error": "Against 60 measured levels of pairs, most of them in Si and none a deep one in an oxide, this method's HSE06 missed by 0.09 eV on average and by at most 0.42, so close levels or spins may be in the wrong order, and 14 of the 60 came out metastable or at or beyond a band's edge. Against 18 measured binding energies HSE06 missed by 0.21 eV on average and by at most 0.74, nearly always binding too strongly. Other functionals' values weren't checked against measurements. Levels in wide-gap oxides and nitrides are probably less sure, since they move with the share of exact exchange. The large cell moved about 95% of r²SCAN's levels and bindings by 0.09 eV or less, though it tends to move a layered host's further. Searching 61 defects again, with three times the random moves, found a lower state in HSE06 for 5 of them, by 0.2 to 0.5 eV, and at 7 of 183 stable charges.", "definitions": "The two parts are nearest neighbours of their kinds of site, and an interstitial lies beside its partner or on an atom beside it. A binding energy is the separate parts' energy less the pair's, so it's positive where they attract. At a fixed charge the parts share it in the cheapest way that their counted states allow, which may leave a hole (h⁺) or an electron (e⁻) to the crystal. At a given Fermi level each has its own stable charge, and electrons come and go at that level. A neutral defect is the lowest of its neutral state and its charged ones with their carriers given to the crystal, at the band's edge or self-trapped. Each charge has the lowest sites, shape and spin that were found for it, so a level may join states on unlike sites. Levels are thermodynamic. Stable charges, structures and unlabelled values are HSE06's. A level at or just beyond an edge is of a localised state, and may lie inside the real gap, above all where HSE06's is too narrow. Another functional's values are for the same charges, from its own valence band, and may lie outside its own gap. They're left out where no such state was obtained in it, or its lowest isn't counted. A state isn't counted if a carrier has over 30% of its weight spread on the far half of the atoms, so shallow, hydrogen-like levels are missing, and such a donor or acceptor shows as charged across the gap. Nor is one in which the host breaks down at an extreme charge, by joining its anions with more holes than the parts bring or by further atoms leaving their sites, though most that have a milder charge's shape do count, as do most pairs with v_O at +2. Such states weren't searched in full. A state's energy is its cell's less the perfect cell's, with its electrons exchanged at the valence band's top and no reservoir for its atoms. Its nearest atoms are in Å from its middle. An atom's moment is the spin in its share of the cell, which can be a neighbour's dangling bond's. A small v is a vacancy.", "notes_with_values_in_HSE06_unless_they_name_another_method": ["Some of these results are doubtful; see the notes after them."], "band_gap_eV": {"HSE06": 5.29, "PBE0": 6.04, "r2SCAN": 4.16}, "binding_energies": {"at_fixed_charge": [{"reaction": "C_O(+6) + Ga_Zr(-1) → C_O–Ga_Zr(+5)", "binding_eV": {"HSE06": 2.53, "PBE0": 2.54, "r2SCAN": 2.35, "r2SCAN_in_the_large_cell": 2.41}}, {"reaction": "C_O(+4) + Ga_Zr(-1) → C_O–Ga_Zr(+3)", "binding_eV": {"HSE06": 3.05, "PBE0": 3.06, "r2SCAN": 2.86, "r2SCAN_in_the_large_cell": 2.88}}, {"reaction": "C_O(+3) + Ga_Zr(-1) → C_O–Ga_Zr(+2)", "binding_eV": {"HSE06": 2.51, "PBE0": 2.49, "r2SCAN": 2.34, "r2SCAN_in_the_large_cell": 2.34}}, {"reaction": "C_O(+2) + Ga_Zr(-1) → C_O–Ga_Zr(+1)", "binding_eV": {"HSE06": 2.36, "PBE0": 2.36, "r2SCAN": 2.17, "r2SCAN_in_the_large_cell": 2.16}}, {"reaction": "C_O(-2) + Ga_Zr(-1) → C_O–Ga_Zr(-3)", "binding_eV": {"HSE06": 0.27, "PBE0": 0.28, "r2SCAN": 0.22, "r2SCAN_in_the_large_cell": 0.21}}], "by_fermi_level_in_HSE06": [{"fermi_level": "the host's own trapped hole's", "reaction": "C_O(+6) + Ga_Zr(+2) + 3 e⁻ → C_O–Ga_Zr(+5)", "doubt": "Undecided, since in HSE06 it would move by -1.5 eV with the rearranged states that aren't counted.", "binding_eV": {"HSE06": 1.53}}, {"fermi_level": "mid-gap", "reaction": "C_O(+3) + Ga_Zr(-1) → C_O–Ga_Zr(+3) + e⁻", "binding_eV": {"HSE06": 3.04}}, {"fermi_level": "the conduction band's bottom", "reaction": "C_O(-2) + Ga_Zr(-3) → C_O–Ga_Zr(-3) + 2 e⁻", "binding_eV": {"HSE06": 0.19}}], "between_neutral_defects_in_HSE06": {"binding_eV": {"HSE06": 3.89}, "with_their_carriers_in_the_crystal": []}, "further_apart_in_r2SCAN": {"charge": -3, "about": "Some pairings beyond nearest neighbours, on the nearest pair's kinds of site, each relaxed once at its spin, with no search. A negative energy means that it's bound more strongly.", "pairings": [{"sites_apart_Å": 3.88, "energy_above_the_nearest_pair_eV": {"r2SCAN": 0.44}}, {"sites_apart_Å": 4.05, "energy_above_the_nearest_pair_eV": {"r2SCAN": 0.65}}, {"sites_apart_Å": 4.27, "energy_above_the_nearest_pair_eV": {"r2SCAN": 0.4}}, {"sites_apart_Å": 4.4, "energy_above_the_nearest_pair_eV": {"r2SCAN": 0.44}}, {"sites_apart_Å": 4.47, "energy_above_the_nearest_pair_eV": {"r2SCAN": 0.63}}, {"sites_apart_Å": 4.52, "energy_above_the_nearest_pair_eV": {"r2SCAN": 0.48}}, {"sites_apart_Å": 4.63, "energy_above_the_nearest_pair_eV": {"r2SCAN": 0.4}}, {"sites_apart_Å": 4.94, "energy_above_the_nearest_pair_eV": {"r2SCAN": 0.44}}]}}, "stable_charges_in_HSE06": [5, 3, 2, 1, -3], "charge_transition_levels": [{"transition": "(+5/+3)", "above_valence_band_eV": {"HSE06": 2.25, "PBE0": 2.61, "r2SCAN": 1.35, "r2SCAN_in_the_large_cell": 1.39}, "below_conduction_band_in_HSE06_eV": 3.04}, {"transition": "(+3/+2)", "above_valence_band_eV": {"HSE06": 3.17, "PBE0": 3.56, "r2SCAN": 2.3, "r2SCAN_in_the_large_cell": 2.3}, "below_conduction_band_in_HSE06_eV": 2.11}, {"transition": "(+2/+1)", "above_valence_band_eV": {"HSE06": 3.22, "PBE0": 3.6, "r2SCAN": 2.44, "r2SCAN_in_the_large_cell": 2.41}, "below_conduction_band_in_HSE06_eV": 2.07}, {"transition": "(+1/-3)", "above_valence_band_eV": {"HSE06": 3.48, "PBE0": 3.87, "r2SCAN": 2.68, "r2SCAN_in_the_large_cell": 2.69}, "below_conduction_band_in_HSE06_eV": 1.81}], "levels_of_metastable_charges_between": [{"transition": "(+5/+4)", "above_valence_band_eV": {"HSE06": 3.21, "r2SCAN": 2.29}, "below_conduction_band_in_HSE06_eV": 2.07}, {"transition": "(+4/+3)", "above_valence_band_eV": {"HSE06": 1.28, "r2SCAN": 0.41}, "below_conduction_band_in_HSE06_eV": 4.01}, {"transition": "(+1/0)", "above_valence_band_eV": {"HSE06": 3.6, "r2SCAN": 2.72}, "below_conduction_band_in_HSE06_eV": 1.68}, {"transition": "(0/-1)", "above_valence_band_eV": {"HSE06": 3.58, "r2SCAN": 2.84}, "below_conduction_band_in_HSE06_eV": 1.71}, {"transition": "(-1/-2)", "above_valence_band_eV": {"HSE06": 3.49, "r2SCAN": 2.58}, "below_conduction_band_in_HSE06_eV": 1.79}, {"transition": "(-2/-3)", "above_valence_band_eV": {"HSE06": 3.25, "r2SCAN": 2.57}, "below_conduction_band_in_HSE06_eV": 2.04}], "parts_alone": {"C_O": {"stable_charges_in_HSE06": [6, 4, 3, -2], "charge_transition_levels": [{"transition": "(+6/+4)", "above_valence_band_eV": {"HSE06": 2.51, "PBE0": 2.87, "r2SCAN": 1.6, "r2SCAN_in_the_large_cell": 1.63}, "below_conduction_band_in_HSE06_eV": 2.78}, {"transition": "(+4/+3)", "above_valence_band_eV": {"HSE06": 2.63, "PBE0": 2.99, "r2SCAN": 1.79, "r2SCAN_in_the_large_cell": 1.76}, "below_conduction_band_in_HSE06_eV": 2.66}, {"transition": "(+3/-2)", "above_valence_band_eV": {"HSE06": 2.98, "PBE0": 3.37, "r2SCAN": 2.2, "r2SCAN_in_the_large_cell": 2.21}, "below_conduction_band_in_HSE06_eV": 2.31}], "levels_of_metastable_charges_between": [{"transition": "(+6/+5)", "above_valence_band_eV": {"HSE06": 3.07, "PBE0": 3.43, "r2SCAN": 2.19, "r2SCAN_in_the_large_cell": 2.17}, "below_conduction_band_in_HSE06_eV": 2.22}, {"transition": "(+5/+4)", "above_valence_band_eV": {"HSE06": 1.94, "PBE0": 2.31, "r2SCAN": 1.02, "r2SCAN_in_the_large_cell": 1.08}, "below_conduction_band_in_HSE06_eV": 3.34}, {"transition": "(+3/+2)", "above_valence_band_eV": {"HSE06": 3.07, "PBE0": 3.47, "r2SCAN": 2.27, "r2SCAN_in_the_large_cell": 2.24}, "below_conduction_band_in_HSE06_eV": 2.22}, {"transition": "(+2/+1)", "above_valence_band_eV": {"HSE06": 2.92, "PBE0": 3.3, "r2SCAN": 2.08, "r2SCAN_in_the_large_cell": 2.09}, "below_conduction_band_in_HSE06_eV": 2.37}, {"transition": "(+1/0)", "above_valence_band_eV": {"HSE06": 3.04, "PBE0": 3.44, "r2SCAN": 2.45, "r2SCAN_in_the_large_cell": 2.46}, "below_conduction_band_in_HSE06_eV": 2.25}, {"transition": "(0/-1)", "above_valence_band_eV": {"HSE06": 3.09, "PBE0": 3.47, "r2SCAN": 2.12, "r2SCAN_in_the_large_cell": 2.12}, "below_conduction_band_in_HSE06_eV": 2.2}, {"transition": "(-1/-2)", "above_valence_band_eV": {"HSE06": 2.79, "PBE0": 3.18, "r2SCAN": 2.1, "r2SCAN_in_the_large_cell": 2.12}, "below_conduction_band_in_HSE06_eV": 2.5}]}, "Ga_Zr": {"stable_charges_in_HSE06": [2, 1, 0, -1, -3], "charge_transition_levels": [{"transition": "(+2/+1)", "above_valence_band_eV": {"HSE06": 0.29, "PBE0": 0.67}, "below_conduction_band_in_HSE06_eV": 5.0}, {"transition": "(+1/0)", "above_valence_band_eV": {"HSE06": 0.51, "PBE0": 0.9}, "below_conduction_band_in_HSE06_eV": 4.77}, {"transition": "(0/-1)", "above_valence_band_eV": {"HSE06": 0.82, "PBE0": 1.2, "r2SCAN": 0.15, "r2SCAN_in_the_large_cell": 0.14}, "below_conduction_band_in_HSE06_eV": 4.47}, {"transition": "(-1/-3)", "above_valence_band_eV": {"HSE06": 5.25, "PBE0": 5.64, "r2SCAN": 4.52, "r2SCAN_in_the_large_cell": 4.52}, "below_conduction_band_in_HSE06_eV": 0.04}], "levels_of_metastable_charges_between": [{"transition": "(-1/-2)", "above_valence_band_eV": {"HSE06": 5.28, "PBE0": 5.68, "r2SCAN": 4.52}, "below_conduction_band_in_HSE06_eV": 0.01}, {"transition": "(-2/-3)", "above_valence_band_eV": {"HSE06": 5.22, "PBE0": 5.6, "r2SCAN": 4.51}, "below_conduction_band_in_HSE06_eV": 0.07}]}}, "states": [{"method": "HSE06", "charge": 5, "stable_for_fermi_levels_eV": [0.0, 2.25], "net_spin_μB": 0, "structure": "One O lies between the sites, with 1 C at 1.27 Å, 1 Ga at 1.98 Å, 4 O at 2.19 to 2.80 Å and 1 Zr at 2.37 Å. One C lies between the sites, with 3 O at 1.24 to 1.29 Å and 2 Zr at 2.62 to 2.73 Å. One Ga lies 0.74 Å from a 7-fold site of Zr, with 5 O at 1.86 to 1.99 Å. A 3-fold site of O is empty, 1.66 Å from the O, 1.98 Å from the C and 2.62 Å from the Ga. A 3-fold site of O is empty, 1.03 Å from the O, 1.83 Å from the C and 2.61 Å from the Ga. The two empty sites are 2.58 Å apart. Of the host's other atoms, these have drawn apart: O–Zr from 2.26 to 3.03 Å.", "energy_eV": {"HSE06": 715.08}, "of_which_Kumagai_Oba_correction_eV": 1.388, "nearest_atoms": ["O -0.21 0.26 -0.02", "C -0.83 -0.78 0.37", "Ga 1.64 0.17 0.67", "O -0.38 -1.54 1.25", "O -1.94 -1.07 -0.22", "O 1.71 1.48 1.98", "O 2.30 -1.15 -0.49", "O 2.11 1.56 -0.64", "O 2.05 -1.06 2.18", "O -2.83 1.51 -0.54", "Zr -2.07 2.73 1.13", "Zr 1.52 -2.37 -2.13", "Zr -1.67 0.53 -1.88", "O 0.49 -1.30 -3.63", "O -1.13 1.75 2.72", "Zr -2.12 -2.92 1.15", "O -0.33 -3.24 -2.25", "O -0.29 1.81 -2.36", "O -0.25 3.61 1.25", "O 4.31 1.01 0.31", "O -3.07 -1.17 2.20", "Zr 3.26 2.66 1.01", "O -2.27 -1.07 -3.00"], "next_state_found": {"method": "HSE06", "higher_by_eV": {"HSE06": 0.18}, "net_spin_μB": 0, "structure": "One C lies between the sites, with 3 O at 1.26 to 1.28 Å and 2 Zr at 2.58 to 2.84 Å. One Ga lies 0.45 Å from a 7-fold site of Zr, with 5 O at 1.89 to 2.10 Å. A 3-fold site of O is empty, 2.40 Å from the C and 2.32 Å from the Ga. Those two atoms are 2.84 Å apart. Of the host's other atoms, these have drawn apart: O–Zr from 2.07 to 2.70 Å."}}, {"method": "HSE06", "charge": 4, "stable_for_fermi_levels_eV": null, "net_spin_μB": 1, "structure": "One C lies between the sites, with 3 O at 1.32 to 1.39 Å and 2 Zr at 2.62 to 2.76 Å. One Ga lies 0.58 Å from a 7-fold site of Zr, with 5 O at 1.88 to 2.02 Å. A 3-fold site of O is empty, 2.42 Å from the C and 2.51 Å from the Ga. Those two atoms are 2.66 Å apart. Of the host's other atoms, these have drawn apart: O–Zr from 2.26 to 3.04 Å and O–Zr from 2.05 to 3.09 Å. Its largest moments, in μB, are 0.59 on C and 0.10 on O.", "energy_eV": {"HSE06": 718.293}, "of_which_Kumagai_Oba_correction_eV": 0.794}, {"method": "HSE06", "charge": 3, "stable_for_fermi_levels_eV": [2.25, 3.17], "net_spin_μB": 0, "structure": "One C lies between the sites, with 2 O at 1.26 to 1.27 Å and 1 Ga at 1.93 Å. One Ga lies 0.78 Å from a 7-fold site of Zr, with 4 O at 1.92 to 2.00 Å and 1 C at 1.93 Å. A 3-fold site of O is empty, 2.18 Å from the C and 2.65 Å from the Ga. Those two atoms are 1.93 Å apart.", "energy_eV": {"HSE06": 719.572}, "of_which_Kumagai_Oba_correction_eV": 0.43, "nearest_atoms": ["C -0.76 0.05 0.72", "Ga 1.13 0.39 0.65", "O -1.06 -1.08 1.18", "O -1.64 0.89 0.37", "O 1.21 1.75 2.00", "O 1.85 -0.93 -0.55", "O 1.54 1.78 -0.67", "O 1.54 -0.85 2.17", "Zr 0.97 -2.12 -2.17", "Zr -2.39 0.72 -1.77", "O -0.02 -1.11 -3.74", "O -0.91 1.97 -2.28", "O -0.89 -2.95 -2.29", "O 3.76 1.26 0.28", "O -3.25 -0.96 -0.49", "Zr 2.70 2.90 1.00", "O -2.81 -0.79 -3.07"], "next_state_found": {"method": "HSE06", "higher_by_eV": {"HSE06": 0.34}, "net_spin_μB": 0, "structure": "One C lies between the sites, with 3 O at 1.40 to 1.44 Å, 1 Ga at 1.99 Å and 2 Zr at 2.82 to 2.87 Å. One Ga lies 0.97 Å from a 7-fold site of Zr, with 4 O at 1.87 to 2.12 Å and 1 C at 1.99 Å. A 3-fold site of O is empty, 2.39 Å from the C and 1.95 Å from the Ga. Those two atoms are 1.99 Å apart."}}, {"method": "HSE06", "charge": 2, "stable_for_fermi_levels_eV": [3.17, 3.22], "net_spin_μB": 1, "structure": "One C lies between the sites, with 2 O at 1.33 Å, 1 Ga at 1.91 Å and 1 Zr at 2.69 Å. One Ga lies 0.69 Å from a 7-fold site of Zr, with 1 C at 1.91 Å and 4 O at 1.93 to 2.04 Å. A 3-fold site of O is empty, 1.91 Å from the C and 2.55 Å from the Ga. Those two atoms are 1.91 Å apart. Its largest moments, in μB, are 0.47 on C, 0.15 on Zr and 0.11 on O.", "energy_eV": {"HSE06": 722.744}, "of_which_Kumagai_Oba_correction_eV": 0.119, "nearest_atoms": ["C -0.76 0.00 0.56", "Ga 1.09 0.41 0.70", "O -1.67 0.97 0.52", "O -1.03 -1.09 1.28", "O 1.24 1.76 2.07", "O 1.97 -0.89 -0.43", "O 1.61 1.82 -0.57", "O 1.57 -0.81 2.26", "Zr -2.24 0.72 -1.57", "Zr 1.00 -2.05 -2.04", "O 0.03 -1.09 -3.64", "O -0.85 2.05 -2.16", "O -0.84 -2.94 -2.19", "O -3.24 -0.94 -0.35", "O 3.85 1.32 0.37", "O -2.76 -0.78 -2.93"], "next_state_found": {"method": "HSE06", "higher_by_eV": {"HSE06": 0.09}, "net_spin_μB": 1, "structure": "One C lies between the sites, with 2 O at 1.35 to 1.37 Å, 1 Ga at 1.92 Å and 1 Zr at 2.64 Å. One Ga lies 0.68 Å from a 7-fold site of Zr, with 4 O at 1.89 to 2.09 Å and 1 C at 1.92 Å. A 3-fold site of O is empty, 1.56 Å from the C and 2.48 Å from the Ga. Those two atoms are 1.92 Å apart. Its largest moments, in μB, are 0.48 on C, 0.12 on O and 0.11 on O."}}, {"method": "HSE06", "charge": 1, "stable_for_fermi_levels_eV": [3.22, 3.48], "net_spin_μB": 0, "structure": "One C lies between the sites, with 2 O at 1.42 to 1.43 Å, 1 Ga at 1.89 Å and 1 Zr at 2.39 Å. One Ga lies 0.63 Å from a 7-fold site of Zr, with 1 C at 1.89 Å and 4 O at 1.94 to 2.05 Å. A 3-fold site of O is empty, 1.66 Å from the C and 2.53 Å from the Ga. Those two atoms are 1.89 Å apart.", "energy_eV": {"HSE06": 725.96}, "of_which_Kumagai_Oba_correction_eV": -0.025, "nearest_atoms": ["C -0.74 -0.06 0.39", "Ga 1.05 0.44 0.79", "O -1.61 1.04 0.60", "O -0.98 -1.12 1.31", "O 1.25 1.79 2.16", "O 2.02 -0.86 -0.34", "O 1.65 1.86 -0.48", "O 1.59 -0.78 2.34", "Zr -2.14 0.69 -1.39", "Zr 0.99 -1.99 -1.92", "O 0.04 -1.06 -3.56", "O -0.82 2.10 -2.08", "O -3.28 -0.91 -0.25", "O -0.83 -2.94 -2.11", "O -2.74 -0.78 -2.82", "O 3.89 1.36 0.45"], "next_state_found": {"method": "HSE06", "higher_by_eV": {"HSE06": 0.04}, "net_spin_μB": 0, "structure": "One C lies between the sites, with 2 O at 1.46 to 1.49 Å, 1 Ga at 1.94 Å and 2 Zr at 2.61 to 2.70 Å. One Ga lies 0.54 Å from a 7-fold site of Zr, with 4 O at 1.91 to 2.12 Å and 1 C at 1.94 Å. A 3-fold site of O is empty, 1.26 Å from the C and 2.38 Å from the Ga. Those two atoms are 1.94 Å apart."}}, {"method": "HSE06", "charge": 0, "stable_for_fermi_levels_eV": null, "net_spin_μB": 1, "structure": "One C lies between the sites, with 1 O at 1.42 Å, 1 Ga at 1.92 Å and 2 Zr at 2.21 to 2.76 Å. One Ga lies 0.48 Å from a 7-fold site of Zr, with 4 O at 1.86 to 2.32 Å and 1 C at 1.92 Å. A 3-fold site of O is empty, 1.18 Å from the C and 2.38 Å from the Ga. Those two atoms are 1.92 Å apart. Its largest moments, in μB, are 0.71 on C and 0.10 on O.", "energy_eV": {"HSE06": 729.563}, "of_which_Kumagai_Oba_correction_eV": 0}, {"method": "HSE06", "charge": -1, "stable_for_fermi_levels_eV": null, "net_spin_μB": 0, "structure": "One C lies between the sites, with 1 O at 1.51 Å, 1 Ga at 1.92 Å and 2 Zr at 2.21 to 2.30 Å. One Ga lies 0.38 Å from a 7-fold site of Zr, with 4 O at 1.86 to 2.20 Å and 1 C at 1.92 Å. A 3-fold site of O is empty, 1.30 Å from the C and 2.30 Å from the Ga. Those two atoms are 1.92 Å apart.", "energy_eV": {"HSE06": 733.14}, "of_which_Kumagai_Oba_correction_eV": 0.174}, {"method": "HSE06", "charge": -2, "stable_for_fermi_levels_eV": null, "net_spin_μB": 1, "structure": "One C lies on a 4-fold site of O, with 1 Ga at 1.96 Å, 3 Zr at 2.26 to 2.38 Å and 4 O at 2.71 to 2.81 Å. One Ga lies 0.36 Å from a 7-fold site of Zr, with 3 O at 1.91 to 1.99 Å and 1 C at 1.96 Å. Those two atoms are 1.96 Å apart. Its largest moments, in μB, are 0.72 on C.", "energy_eV": {"HSE06": 736.635}, "of_which_Kumagai_Oba_correction_eV": 0.499}, {"method": "HSE06", "charge": -3, "stable_for_fermi_levels_eV": [3.48, 5.29], "net_spin_μB": 0, "structure": "One C lies on a 4-fold site of O, with 1 Ga at 1.95 Å, 3 Zr at 2.17 to 2.21 Å and 3 O at 2.69 to 2.80 Å. One Ga lies 0.38 Å from a 7-fold site of Zr, with 3 O at 1.89 to 2.07 Å and 1 C at 1.95 Å. Those two atoms are 1.95 Å apart.", "energy_eV": {"HSE06": 739.882}, "of_which_Kumagai_Oba_correction_eV": 0.967, "nearest_atoms": ["C 0.47 0.59 0.62", "Ga -0.47 -0.59 -0.62", "O -2.04 0.39 -1.04", "O -1.30 -2.21 0.04", "O -0.86 -1.34 -2.50", "Zr 2.03 1.77 -0.32", "Zr -0.50 2.17 1.81", "Zr 1.63 -0.33 2.26", "O 1.11 0.94 -2.11", "O 2.91 1.17 1.59", "O 1.57 -1.93 -1.79", "O 1.17 -2.06 1.12", "O 0.10 0.82 3.38", "O 1.00 3.45 0.90"]}], "search": {"charges_tried": [-5, -4, -3, -2, -1, 0, 1, 2, 3, 4, 5, 6, 7], "r2SCAN_relaxations_in_the_small_cell": 820, "r2SCAN_relaxations_in_the_main_cell": 96, "HSE06_relaxations": 36}, "host_crystal": {"lattice": "relaxed in r²SCAN", "primitive_cell_Å": ["5.1540 0.0000 -0.0098", "0.0000 5.2256 0.0000", "-0.8618 0.0000 5.2606"], "atoms_Å": ["Zr 0.9036 0.2201 1.5249", "Zr 3.3885 5.0055 3.7259", "Zr 3.8195 2.8328 1.0956", "Zr 0.4727 2.3927 4.1552", "O -0.1904 3.8812 2.7459", "O 4.4826 1.3444 2.5049", "O 4.0516 1.2684 5.1352", "O 0.2405 3.9572 0.1156", "O 1.6574 0.8734 3.4432", "O 2.6348 4.3522 1.8076", "O 2.2039 3.4861 4.4379", "O 2.0883 1.7394 0.8129"], "static_permittivity_in_r2SCAN_xx_yy_zz": [22.5, 21.0, 16.8], "supercells": {"small": {"atoms": 72, "nearest_image_Å": 9.6}, "main": {"atoms": 144, "nearest_image_Å": 12.5, "matrix": [[-1, -2, -1], [1, -2, 1], [-2, 1, 1]], "k_point": [0.23, -0.23, 0.208]}, "large": {"atoms": 288, "nearest_image_Å": 16}}}, "notes_on_the_results": {"notes_with_values_in_HSE06_unless_they_name_another_method": ["The perfect crystal may itself gain by joining two O atoms where the Fermi level is near the valence band, so values there may be those of a metastable host.", "C_O–Ga_Zr(+5) has more of the host's atoms off their sites than at -3, so its further carriers may be held by the rearranged host as much as by the defect.", "C_O–Ga_Zr(+5) fits a point charge poorly, so its correction may be off by 0.2 eV, by a rough estimate.", "C_O(+6) has a charge correction of 2.8 eV, so its energy is less sure.", "C_O(+6) fits a point charge poorly, so its correction may be off by 0.2 eV, by a rough estimate.", "C_O(+4) has more of the host's atoms off their sites than at -2, so its further carriers may be held by the rearranged host as much as by the defect.", "C_O(+2) has another spin within 0.1 eV, so its spin is undecided.", "Ga_Zr(-3) has more electrons than such parts usually hold, near the conduction band, so some may be the host's own.", "Ga_Zr(+1) has a state in which atoms of the host have joined or left their sites to take the further holes, which isn't counted. It would lie under the less positive charges for a Fermi level below 1.12 eV. The state that is given lies 0.91 eV above it.", "Ga_Zr(+2) has a state in which atoms of the host have joined or left their sites to take the further holes, which isn't counted. It would lie under the less positive charges for a Fermi level below 1.03 eV. The state that is given lies 1.46 eV above it.", "In HSE06 the host traps a hole by itself, 0.21 eV from the band's edge, so a further one that a defect holds no more than 0.05 eV deeper isn't counted."]}, "run_times": ["search of many r²SCAN relaxations, four at a time, in the small cell, 16 runs (72 atoms): 720 to 2,305 s each on 16 vCPUs (AMD EPYC).", "r²SCAN relaxation, in the main cell, 105 runs: 39 to 293 s each on 8 vCPUs (AMD EPYC, Intel Xeon).", "HSE06 band edges, in the primitive cell (12 atoms): 15 s on 32 vCPUs (AMD EPYC).", "r²SCAN band edges, in the primitive cell, 2 runs (12 atoms): 4 to 33 s each on 32 vCPUs (AMD EPYC).", "HSE06 relaxation, in the main cell, 37 runs: 7 to 32 s each on one H100.", "r²SCAN relaxation, in the large cell, 6 runs: 4 to 9 s each on one H100.", "PBE0 relaxation, in the main cell, 6 runs: 6 to 10 s each on one H100.", "PBE0 band edges, in the primitive cell (12 atoms): 13 s on 32 vCPUs (AMD EPYC).", "HSE06 band edges, in the primitive cell (12 atoms): 33 s on 16 vCPUs (Intel Xeon).", "PBE0 band edges, in the primitive cell (12 atoms): 25 s on 16 vCPUs (Intel Xeon)."]}